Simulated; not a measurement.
{"formula": "ZrPd2", "space_group": "I4/mmm", "property": "electric field gradients and quadrupole couplings", "method": {"name": "r²SCAN", "program": "dft", "known_error": "In our tests on 74 crystals, 83 quadrupole couplings of various elements lay typically 10% from the measured ones, and within 25% four times in five, though small ones can be far off."}, "notes": ["The gradients are for atoms at rest. Vzz is the tensor's principal value of largest size. A coupling is the size of eQVzz/h, for the isotope's tabulated quadrupole moment Q (Stone, IAEA, INDC(NDS)-0833, 2021)."], "structure": {"cell": {"a": 3.443, "c": 8.688}, "sites": [["Zr", "2a", 0, 0, 0], ["Pd", "4e", 0, 0, 0.3376]], "relaxed_in": "r²SCAN", "starting_structure": "a calculated one from the Materials Project"}, "values": {"sites": {"Zr": {"Vzz_1e21_V_per_m2": 0.48, "asymmetry": 0.0, "Vzz_axis": "along c (towards a neighbouring Pd)", "isotope": "91Zr", "quadrupole_coupling_size_MHz": 2.05, "highest_NQR_line_MHz": 0.616}, "Pd": {"Vzz_1e21_V_per_m2": null}}}, "ground_state": {"method": "r²SCAN", "program": "dft", "energy_above_hull_meV_per_atom": 12, "magnetic_order": "none"}, "notes_on_the_results": {"notes": ["In 10²¹ V/m², Vzz comes out as −9.15 (asymmetry 0.00) at Pd. That isn't given as a value, since it's what is left of large parts that cancel, on which our codes have disagreed."]}, "run_times": {"this_property": ["r²SCAN single point with electric field gradients (3 atoms, 19,773 k-points): 6 s on 16 vCPUs (AMD EPYC).", "r²SCAN single point with electric field gradients (3 atoms, 7,776 k-points): 13 s on 4 vCPUs (AMD EPYC).", "Together these used 2.5 vCPU-minutes."]}}